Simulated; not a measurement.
{"formula": "Tl3BiI4Br2", "space_group": "C2", "property": "refractive index and optical absorption", "method": {"name": "r²SCAN with spin–orbit coupling, by independent particles, with the shift that would give HSE06's gap without the coupling, and without excitons, local fields or phonons", "program": "dft", "known_error": "In our tests it missed 15 measured gaps of compounds of Tl, Pb or Bi by 0.4 eV on average, mostly too low, and eight refractive indices were 4% too high."}, "notes": ["Each transition is smeared by 0.1 eV, which limits how well an onset is placed.", "In our tests on five halides of Tl or Pb, HSE06's gap with the coupling was 0.4 to 1.0 eV narrower than the measured one.", "The remaining notes are on the crystal's structure and ground state.", "Without spin–orbit coupling, the gap in r²SCAN+rVV10 of a compound of Pb, Bi or Po can be far wider than the real one, as it is in PbTe and Bi₂Te₃.", "With spin–orbit coupling a gap in r²SCAN+rVV10 is usually too narrow, so it needn't be nearer the real one than the gap without."], "caution": "Some of these results are doubtful; see the notes after them.", "structure": {"cell": {"a": 8.068, "b": 14.444, "c": 7.711, "beta": 109.34}, "sites": [["Tl", "2a", 0, 0, 0], ["Tl", "2a", 0, 0.3485, 0], ["Tl", "2b", 0, 0.8522, 0.5], ["Bi", "2a", 0, 0.676, 0], ["I", "4c", 0.233, 0.6741, 0.7502], ["I", "4c", 0.2319, 0.533, 0.2665], ["Br", "4c", 0.224, 0.8181, 0.2269]], "relaxed_in": "r²SCAN+rVV10", "starting_structure": "a calculated one, made by putting other elements into a structure from the Materials Project or the Crystallography Open Database and relaxing it with the learned potential PET-OMat"}, "values": {"refractive_index_at_long_wavelengths": 2.45, "electronic_permittivity": 6.0, "refractive_index_at_589_nm": 2.97, "refractive_index_at_589_nm_by_polarisation": {"at 20° from c": 2.87, "at 39° from a": 2.99, "along b": 3.04}, "birefringence_at_long_wavelengths": 0.082, "birefringence_at_589_nm": 0.163, "abbe_number": null, "onset_of_direct_absorption_at_1_per_μm_eV": 1.93, "onset_above_band_gap_eV": 0.13, "onset_of_direct_absorption_at_10_per_μm_eV": 2.34, "direct_absorption_at_589_nm_per_μm": 2.6, "efficiency_of_an_ideal_solar_cell_0.5_μm_thick_by_direct_absorption_percent": 23.1}, "ground_state": {"method": "r²SCAN+rVV10", "program": "dft", "energy_above_hull_meV_per_atom": 56, "magnetic_order": "none"}, "notes_on_the_results": {"notes": ["Every transition is moved up by 0.33 eV, which without the coupling would make the least direct gap 2.66 eV, as in HSE06. The coupling narrows r²SCAN's least direct gap by 0.85 eV, to 1.48 eV, which the shift makes 1.81 eV. It narrows r²SCAN's band gap by 0.86 eV, and the same change turns the 2.66 eV in HSE06 into 1.80 eV.", "The absorption at 589 nm is rough: near that height above the edge, a sum on this k-mesh without the coupling is up to 90% off the converged absorption. The absorption that is given below without the coupling is the converged one.", "Some polarisation reaches 1 per μm at 1.87 eV, and at 2.12 eV all of them do, a spread of 0.25 eV. The first polarisation lies at 49° from c and the last at 34° from a, 87° apart.", "Up to 9 eV, the mean ε₂, smoothed by 0.1 eV, has peaks of 4.6 at 2.7 eV and 7.2 at 4.2 eV.", "Light of 589 nm lies above the direct gap, so the index there is the real part of a complex one, which we haven't tested and which can change fast with the wavelength. The mean index rises by 0.2008 from 656 to 486 nm, for an Abbe number of 9.8, which doesn't count, since the crystal absorbs at or near those wavelengths.", "Sunlight (AM1.5G) offers 19.5 mA/cm² above the band gap of 1.80 eV, of which a film 500 nm thick on a mirror, with no reflection at its front, absorbs 16.7. With only the radiative loss of a perfect absorber with that gap, a film's efficiency would be 23.1%.", "Without the coupling, by the same functional and shift, absorption would reach 1 per μm at 2.92 eV, which is 0.26 eV above its band gap of 2.66 eV; the spread between polarisations would be 0.28 eV; the index at 589 nm would be 2.55; a film's efficiency would be 5.8%."]}, "run_times": {"this_property": ["r²SCAN single point, 2 runs (10 atoms): 14 s (3×3×3 k-mesh) and 33 s (96 k-points) on 4 vCPUs (Intel Xeon).", "r²SCAN single point with band energies (10 atoms, 3×3×3 k-mesh, bands at 80 k-points): 10 s on 16 vCPUs (AMD EPYC).", "r²SCAN single point with band energies, 2 runs (10 atoms, 3×3×3 k-mesh): 41 s (bands at 15 k-points) and 55 s (bands at 30 k-points) on 4 vCPUs (Intel Xeon).", "HSE06 single point with band energies (10 atoms, 3×3×3 k-mesh, bands at 8 k-points): 23 s on 16 vCPUs (AMD EPYC).", "r²SCAN+SOC single point with band energies (10 atoms, 3×3×3 k-mesh, with a search for the band edges over many further k-points): 20 s on 16 vCPUs (Intel Xeon).", "r²SCAN+SOC single point with independent-particle optics (10 atoms, 80 k-points, 640-point k-mesh for the optics, 278 bands): 7.3 min on 16 vCPUs (AMD EPYC).", "r²SCAN single point with independent-particle optics (10 atoms, 80 k-points, 640-point k-mesh for the optics, 139 bands): 66 s on 16 vCPUs (AMD EPYC).", "r²SCAN single point with independent-particle optics (10 atoms, 36 k-points, 139 bands, k·p interpolation between the k-points): 1.9 min on 4 vCPUs (Intel Xeon).", "Together these used 2.8 vCPU-hours."]}}